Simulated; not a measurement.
{"formula": "EuBi2O4Cl", "space_group": "P4/mmm", "property": "electronic permittivity and Born charges", "method": {"name": "HSE06 perturbation theory, with the ions held, on the structure from r²SCAN, in its magnetic order and averaged over that order's domains", "program": "dft", "known_error": "In our tests of HSE06 on 15 magnetic insulators, beside four in which it gave no value or didn't finish, the electronic permittivity was typically 6% from the measured one, and no crystal's mean error was much over 10%, except in two compounds of Eu, whose values were 20 and 51% too high."}, "notes": ["The indices and the reflectance, at normal incidence, hold well below the gap and above the vibrations, and the polarisability is by Clausius and Mossotti's relation. A single permittivity is a mean over directions, and the single index and the reflectance follow from the mean electronic permittivity. The principal indices are listed lowest first, and the birefringence is their spread.", "Tensors have x along a and y in the plane of a and b, and a Born tensor is that of the atom at its site's listed position, with a row for each direction of the field.", "The structure's stability wasn't tested in HSE06.", "The values leave out spin–orbit coupling.", "The remaining notes are on the crystal's structure and ground state.", "r²SCAN puts Eu's filled 4f levels too high, which narrows the gap of a compound of divalent Eu or closes it, and its volume can be 5% too small. It also binds trivalent Eu too weakly, by about 0.6 eV for each Eu atom beyond its usual error, in our test against measurement.", "Beside the open 4f shell of trivalent Ce, Eu or Yb, the gap in r²SCAN usually opens at the 4f levels, and was 4 to 8 times too narrow in our tests on five oxides.", "r²SCAN can choose the wrong magnetic order, or give one to a crystal that really has none."], "caution": "Some of these results are doubtful; see the notes after them.", "values": {"electronic_permittivity": 4.95, "refractive_index": 2.22, "principal_refractive_indices": [2.127, 2.272, 2.272], "birefringence": 0.144, "reflectance_below_the_gap": 0.144, "electronic_polarisability_Å3_per_formula_unit": 18.6, "electronic_permittivity_tensor": [[5.16, 0, 0], [0, 5.16, 0], [0, 0, 4.53]], "born_charges_e": [{"site": "Eu", "mean": 4.01, "tensor": [[3.6, 0, 0], [0, 3.6, 0], [0, 0, 4.83]]}, {"site": "Bi", "mean": 4.29, "tensor": [[5.04, 0, 0], [0, 5.04, 0], [0, 0, 2.78]]}, {"site": "O", "mean": -2.68, "tensor": [[-3.75, 0, 0], [0, -2.15, 0], [0, 0, -2.15]]}, {"site": "Cl", "mean": -1.85, "tensor": [[-1.87, 0, 0], [0, -1.87, 0], [0, 0, -1.8]]}]}, "structure": {"cell": {"a": 3.891, "c": 9.032}, "sites": [["Eu", "1a", 0, 0, 0], ["Bi", "2h", 0.5, 0.5, 0.2794], ["O", "4i", 0, 0.5, 0.1583], ["Cl", "1b", 0, 0, 0.5]], "relaxed_in": "r²SCAN", "starting_structure": "a measured one from the Crystallography Open Database"}, "ground_state": {"method": "r²SCAN", "program": "dft", "energy_above_hull_meV_per_atom": 0, "magnetic_order": "antiferromagnetic"}, "notes_on_the_results": {"notes": ["Those differ slightly, which adds to the error of any difference between the runs, and can by itself fail a check.", "The field's k-mesh was a little too coarse. So HSE06's response is corrected by half of the change that PBEsol+U shows from that mesh to a converged one, since HSE06's electronic permittivity changed by about that share in our tests. Uncorrected, the mean electronic permittivity is 4.91.", "Where the gap without exact exchange is narrow or closed, as it is here, HSE06's electronic permittivity can be far off. In our test on PbS, as HSE06 relaxed it, it was 24% too low.", "The remaining notes are on the crystal's structure and ground state.", "Its Eu has a moment of about 6 μB, which marks it as trivalent, or nearly so. The real trivalent ion has no moment in its ground state, since its orbital moment, which is left out here, cancels its spin. r²SCAN also puts its one empty majority-spin 4f level at or just above the Fermi level, which closes any real gap or makes it far too narrow."]}, "run_times": {"this_property": ["HSE06 single point (16 atoms, 32 k-points, spin-polarised): 33 s on 16 vCPUs (AMD EPYC).", "HSE06 DFPT permittivity and Born charges with their ground state (16 atoms, 32 k-points, spin-polarised): 56 min on 32 vCPUs (AMD EPYC).", "PBEsol+U single point, 5 runs (16 atoms, spin-polarised): from 9 s (18 k-points, light settings) to 27 s (150 k-points) on 4 vCPUs (AMD EPYC), summing to 69 s.", "PBEsol+U search for the lowest filling of the orbitals, 2 runs (16 atoms, 12 k-points, spin-polarised, light settings): 6 to 26 s each on 4 vCPUs (AMD EPYC).", "PBEsol+U single point with band energies, 2 runs (16 atoms, 150 k-points, spin-polarised): 15 s (bands at 22 k-points) and 20 s (bands at 65 k-points) on 16 vCPUs (AMD EPYC).", "PBEsol+U DFPT permittivity and Born charges with their ground state (16 atoms, 32 k-points, spin-polarised): 1.9 min on 16 vCPUs (AMD EPYC).", "PBEsol+U DFPT permittivity and Born charges with their ground state (16 atoms, 80 k-points, further k-points of its own for the field's response, spin-polarised): 1.7 min on 16 vCPUs (AMD EPYC).", "Together these used 31 vCPU-hours."]}}